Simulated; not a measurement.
{"formula": "LiNiIrF6", "space_group": "P4_2nm", "property": "refractive index and optical absorption", "method": {"name": "r²SCAN+U by independent particles, moved to HSE06's gap, without excitons, local fields, phonons or spin–orbit coupling", "program": "dft", "known_error": "We have no test on magnets, and in our tests on 54 other crystals with direct gaps over 1.2 eV, it missed the refractive index measured below the gap by 3% on average."}, "notes": ["In a magnet one shift for all transitions is crude, and those within an ion's own shell, which colour many such crystals, are missing. If p, d or f levels of Ir form a band edge, spin–orbit coupling mixes them, which can brighten a weak or forbidden transition, though not one that parity forbids.", "Spin–orbit coupling, which is left out, narrows the band gap by an estimated 0.24 eV, and may move the onsets by as much.", "The onsets share the error of HSE06's gap. In our tests on 44 magnetic insulators of 3d metals, HSE06 missed the measured gap, mostly an edge of absorption, by 0.7 eV on average, and was usually too wide.", "The remaining notes are on the crystal's structure and ground state.", "In our tests on five chlorides and bromides, the gap in r²SCAN with a U was up to 1.5 eV too narrow. We have tested no fluoride, whose gap may be several eV too narrow.", "With spin–orbit coupling a gap in r²SCAN+U is usually too narrow, so it needn't be nearer the real one than the gap without.", "r²SCAN+U can choose the wrong magnetic order, or give one to a crystal that really has none."], "caution": "The crystal's structure or ground state is in some doubt; see the notes after the results.", "structure": {"cell": {"a": 4.649, "c": 9.297}, "sites": [["Li", "2a", 0, 0, 0], ["Ni", "2a", 0, 0, 0.3297], ["Ir", "2a", 0, 0, 0.6659], ["F", "4c", 0.1941, 0.1941, 0.498], ["F", "4c", 0.1946, 0.1946, 0.1645], ["F", "4c", 0.1953, 0.1953, 0.8332]], "relaxed_in": "r²SCAN+U (U = 2.4 eV on Ni)", "starting_structure": "a calculated one from the Alexandria database"}, "values": {"refractive_index_at_long_wavelengths": 1.63, "electronic_permittivity": 2.67, "refractive_index_at_589_nm": 1.65, "refractive_index_at_589_nm_by_polarisation": {"across c": 1.64, "along c": 1.68}, "birefringence_at_long_wavelengths": 0.037, "birefringence_at_589_nm": 0.039, "abbe_number": 52, "onset_of_direct_absorption_at_1_per_μm_eV": 4.44, "onset_above_band_gap_eV": 0.16, "onset_of_direct_absorption_at_10_per_μm_eV": 4.8, "direct_absorption_at_589_nm_per_μm": 0, "efficiency_of_an_ideal_solar_cell_0.5_μm_thick_by_direct_absorption_percent": 0.0}, "ground_state": {"method": "r²SCAN+U", "program": "dft", "energy_above_hull_meV_per_atom": 19, "magnetic_order": "antiferromagnetic"}, "notes_on_the_results": {"notes": ["Every transition is moved up by 1.64 eV, which makes the least direct gap 4.29 eV, as in HSE06. That is also its band gap, to within 0.02 eV.", "The transition across r²SCAN+U's least direct gap is forbidden or nearly so: its Kane energy 2|p|²/m is under 0.01 eV. No transition at that point up to 3.0 eV higher has a mean Kane energy of 1 eV.", "The polarisations' onsets lie close together: their spread, from where one reaches 1 per μm to where all do, is 0.06 eV.", "Up to 11 eV, the mean ε₂, smoothed by 0.1 eV, has peaks of 0.55 at 4.8 eV, 0.86 at 7.5 eV and 4.5 at 9.8 eV.", "The remaining notes are on the crystal's structure and ground state.", "The ground state's band edges weren't searched for again with spin–orbit coupling, so its gap with that may be too wide."]}, "run_times": {"this_property": ["HSE06 single point with band energies (36 atoms, 45 k-points, bands at 8 k-points, spin-polarised): 1.8 min on 32 vCPUs (AMD EPYC).", "r²SCAN+U single point with independent-particle optics (36 atoms, 96 k-points, 294 bands, k·p interpolation between the k-points, spin-polarised): 2.6 min on 16 vCPUs (AMD EPYC).", "r²SCAN+U single point with independent-particle optics (36 atoms, 96 k-points, 1 k-point for the optics, 93 empty bands, spin-polarised): 87 s on 16 vCPUs (AMD EPYC).", "Together these used 2.0 vCPU-hours."]}}